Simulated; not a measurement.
{"formula": "Al2Sn(BO3)2F2", "space_group": "I4_1/amd", "property": "elastic stiffness", "method": {"name": "r²SCAN, from the stresses under strains of about 1% with the atoms relaxed, at 0 K", "program": "dft", "known_error": "In our tests of r²SCAN on semiconductors and insulators without moments, the bulk modulus was typically 6% from the measured one (167 crystals), and the shear modulus 4%, mostly too high (57)."}, "notes": ["The constants are the independent ones, in Voigt's notation, with x along a and y in the plane of a and b.", "The first three moduli are a polycrystal's, as Hill's means of Reuss's and Voigt's bounds, and they give the sound speeds and the Debye temperature. The hydrostatic bulk modulus is a single crystal's, in the limit of zero pressure. The minimum conductivity is Cahill's estimate of what vibrations alone would carry in the same solid fully disordered, at high temperature, and isn't the crystal's.", "An elastically stable crystal can still have unstable vibrations.", "The values leave out spin–orbit coupling.", "The remaining notes are on the crystal's structure and ground state.", "The gap in r²SCAN is typically 20 to 30% too narrow, by our tests."], "values": {"bulk_modulus_GPa": 74.1, "shear_modulus_GPa": 43.5, "young_modulus_GPa": 109, "poisson_ratio": 0.25, "elastically_stable": true, "elastic_constants_GPa": {"C11": 198, "C12": 37.7, "C13": 42.9, "C33": 80.6, "C44": 42.8, "C66": 30.3}, "density_g_per_cm3": 3.01, "hydrostatic_bulk_modulus_GPa": 68.0, "bulk_modulus_bounds_GPa": [68.0, 80.3], "shear_modulus_bounds_GPa": [40.4, 46.7], "universal_anisotropy_index": 0.96, "bulk_over_shear_modulus": 1.7, "young_moduli_along_x_y_z_GPa": [173, 173, 65.0], "linear_compressibilities_along_x_y_z_per_TPa": [2.47, 2.47, 9.78], "longitudinal_sound_speed_km_per_s": 6.63, "transverse_sound_speed_km_per_s": 3.81, "mean_sound_speed_km_per_s": 4.23, "debye_temperature_K": 523, "minimum_lattice_thermal_conductivity_W_per_m_K": 1.4}, "structure": {"origin_choice": 2, "cell": {"a": 11.868, "c": 10.301}, "sites": [["Al", "16f", 0.1229, 0, 0], ["Sn", "8e", 0, 0.25, 0.1565], ["B", "16h", 0, 0.0851, 0.7761], ["O", "16h", 0, 0.0138, 0.8801], ["O", "32i", 0.0957, 0.1276, 0.72], ["F", "16g", 0.2294, 0.4794, 0.875]], "relaxed_in": "r²SCAN", "starting_structure": "a measured one from the Crystallography Open Database"}, "ground_state": {"method": "r²SCAN", "program": "dft", "energy_above_hull_meV_per_atom": 0, "magnetic_order": "none"}, "run_times": {"this_property": ["r²SCAN relaxation in a fixed cell for the elastic constants, 5 runs (52 atoms, 3×3×3 k-mesh): from 13 s (4 steps) to 50 s (6 steps) on 16 vCPUs (AMD EPYC), summing to 3.2 min."]}}